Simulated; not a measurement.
{"material": "amorphous SiO₂/largely crystalline HfO₂ with an oxide layer of 50% Ac and 50% Ge", "family": "dipole layers between amorphous silica and largely crystalline hafnia", "design": {"dopant": "Ge", "codopant": "Ac", "share": 50}, "added_cations_1e14_per_cm2": {"Ac": 3.63, "Ge": 3.63}, "method": "Learned potentials made this structure. NEP89 quenched the two films, and PET-MAD relaxed them, and then, with every mass set to 25 u, melted the middle of the stack at 5000 K, held it at 3200 K for 4.5 ps, cooled it to 1400 K in 9 ps and then to 100 K, and relaxed it. r²SCAN at 500 eV (PAW, Γ point, dipole correction) then relaxed it for up to 12 steps, towards 0.12 eV/Å. Atoms tagged 0 stayed where the potentials put them, and those tagged 2 moved as one body. The undoped stacks' and crystalline oxides' values were calculated beforehand in the DFT code, with the same PAW files. A threshold shift is the vacuum step of a blank, which is the same stack with a layer of HfO₂, less this stack's.", "check_against_measurements": "This method missed its check: for six elements, differences between mean shifts were 0.32 V off, where 0.25 was allowed and predicting no change gives 0.44. That supports a large change's direction, and not its size. The other quantities are unchecked. No measured shift was compared for Ac. No measured shift was compared for Ge.", "limits": "There is no silicon channel, gate metal or fixed charge, and the layer was put at the interface by hand. The potentials have no explicit long-range electrostatics. PET-MAD's energies favour large dipoles more than r²SCAN's do, so it probably exaggerates differences between layers. The slab's free faces can set its gap. The melt's height is fixed by an assumed volume for each oxide, which the added thickness mostly repeats.", "note": "This is one small glass. Its step scatters from glass to glass by 0.6 to 1.2 V, depending on the layer, so only the mean of many is a prediction. A state's shares are as the DFT code divides it among the atoms, and another division would give other shares.", "zero_of_the_shifts": "The blank only adds HfO₂ to HfO₂, which should shift nothing, yet its vacuum step lies 0.26 ± 0.05 V from that of the stack with no layer, for an unknown cause. So the zero of these shifts is unsure by about that much, and those from the blank were mostly more negative than the measured ones.", "threshold_shift_of_all_cells_V": {"mean": -0.442, "standard_error": 0.082, "cells": 124, "mean_from_the_stack_with_no_layer": -0.177}, "r2SCAN": {"vacuum_step_hafnia_less_silica_eV": -2.336, "slab_gap_eV": 3.558, "highest_filled_state_shares": {"Si": 0.04, "O": 0.92, "Hf": 0.0, "Ge": 0.0, "Ac": 0.04}, "lowest_empty_state_shares": {"Si": 0.0, "O": 0.4, "Hf": 0.59, "Ge": 0.01, "Ac": 0.0}, "threshold_shift_V": 0.244, "largest_force_left_eV_per_angstrom": 0.09, "dopants": {"Ac": {"effective_coordination_number": 6.05, "oxygen_bond_angstrom": 2.547, "share_of_its_oxygens_on_Si": 0.35, "share_of_its_oxygens_on_Hf": 0.52}, "Ge": {"effective_coordination_number": 4.19, "oxygen_bond_angstrom": 1.78, "share_of_its_oxygens_on_Si": 0.31, "share_of_its_oxygens_on_Hf": 0.5}}, "Si_O_Si_bridges": 42, "oxygens_on_one_Si": 12, "O_O_bonds": 0}, "structure_from_the_learned_potentials": {"cell_angstrom": [10.5, 10.5, 29.0], "elements": "Si O Si Si Si O O O O Si O O Si O O O O O Si O O Si O O Si Si O Si O Si O O O O Si O O Si O Si O O O Si Si O Si Si Si O Si O O O Si O O O O O O O O Si O O O O O Si O O O Hf Hf Hf Hf Hf Hf O Hf O Hf O O O O O Hf Hf O O O O Hf O O O Hf O O O O O Hf O O O O Hf Hf Hf Hf O O O O O O O O Hf O Hf O O O Hf O O O O Hf O O O O Hf O Hf O O Hf O O O O Ge Ac O Ge O Ac O Ac O O Ac O O Ge O Ge O O O", "tags": "1111011000111011111000110010011000100100011110010011110001100100001101111212212111112121222112222111121212112122121122111121122111221122222212221111111111111111111111", "positions_angstrom": [[9.865, 4.915, 11.512], [10.37, 1.312, 11.548], [6.46, 7.867, 11.967], [2.68, 7.918, 9.215], [8.864, 7.868, 6.247], [0.106, 3.733, 12.311], [0.63, 5.839, 11.004], [5.533, 2.681, 6.585], [7.373, 4.471, 5.945], [2.384, 2.802, 8.8], [3.308, 10.262, 12.618], [9.254, 4.142, 10.218], [4.958, 5.122, 11.67], [10.433, 10.126, 8.476], [5.548, 1.169, 12.994], [8.674, 1.284, 9.616], [9.515, 7.882, 9.987], [3.244, 1.618, 9.507], [8.136, 7.476, 9.346], [9.747, 3.645, 5.296], [7.304, 3.575, 8.389], [9.928, 2.061, 5.676], [8.87, 5.753, 12.433], [3.309, 9.403, 9.164], [4.35, 5.27, 8.705], [6.373, 3.944, 7.095], [5.066, 0.263, 10.579], [0.784, 9.171, 7.463], [3.167, 4.187, 8.585], [2.369, 2.444, 14.168], [2.212, 2.305, 12.529], [6.188, 0.344, 5.566], [8.029, 0.079, 7.411], [1.421, 7.861, 8.149], [0.92, 2.55, 11.558], [2.064, 2.247, 7.337], [4.922, 0.519, 7.918], [6.488, 2.536, 12.81], [10.311, 8.581, 6.326], [8.949, 4.845, 6.077], [3.718, 6.763, 8.784], [9.568, 5.739, 15.748], [2.942, 8.696, 14.807], [8.46, 4.587, 8.906], [4.118, 0.297, 9.273], [1.906, 10.106, 6.78], [2.13, 1.106, 6.204], [8.754, 1.143, 11.228], [5.07, 1.144, 6.418], [5.334, 5.141, 7.436], [4.821, 10.456, 12.133], [5.433, 8.999, 12.415], [5.573, 3.771, 12.272], [7.694, 5.923, 9.345], [7.746, 10.481, 5.806], [3.649, 1.097, 5.62], [9.071, 6.394, 5.572], [5.123, 5.023, 10.089], [7.758, 2.293, 11.855], [9.815, 1.931, 7.305], [0.899, 1.515, 5.205], [2.28, 5.73, 15.581], [9.45, 4.824, 7.634], [9.256, 0.728, 8.244], [8.181, 7.773, 7.732], [7.981, 8.925, 5.366], [3.711, 3.229, 14.685], [8.336, 10.223, 11.767], [8.751, 1.072, 5.088], [2.374, 10.011, 13.94], [6.971, 8.031, 10.45], [1.287, 2.987, 10.01], [1.984, 8.738, 20.064], [7.206, 9.013, 23.482], [3.871, 5.053, 19.814], [8.956, 6.429, 22.384], [5.453, 1.178, 22.381], [3.885, 4.532, 16.235], [5.453, 6.427, 22.385], [7.862, 0.154, 14.777], [7.241, 5.194, 19.742], [0.262, 5.75, 18.044], [0.436, 4.328, 16.18], [5.686, 3.84, 19.627], [1.952, 10.308, 23.852], [3.317, 3.132, 19.504], [0.208, 5.021, 21.904], [1.922, 5.957, 20.133], [0.205, 9.016, 23.483], [1.953, 6.428, 22.388], [0.201, 10.27, 21.899], [1.956, 0.793, 20.197], [7.882, 8.819, 18.37], [3.702, 10.265, 21.897], [0.204, 3.764, 23.485], [7.205, 2.291, 22.093], [1.952, 2.614, 23.909], [5.468, 6.278, 20.21], [9.21, 7.255, 17.374], [0.294, 0.722, 18.164], [8.981, 6.189, 20.308], [8.955, 7.865, 23.91], [5.404, 5.686, 15.763], [5.453, 10.306, 23.854], [7.157, 10.204, 19.557], [0.205, 7.546, 22.093], [8.041, 7.805, 15.791], [9.55, 3.07, 16.834], [8.952, 10.307, 23.858], [3.665, 9.901, 19.672], [8.955, 1.178, 22.383], [3.704, 9.014, 23.482], [0.32, 9.987, 19.807], [1.954, 7.868, 23.912], [5.419, 1.113, 20.16], [0.486, 3.03, 19.344], [7.206, 10.264, 21.898], [3.703, 7.54, 22.096], [7.615, 6.091, 17.978], [5.472, 9.089, 19.582], [8.62, 3.719, 19.547], [9.141, 2.09, 18.462], [0.204, 2.298, 22.09], [1.929, 2.001, 18.402], [10.438, 8.293, 18.745], [7.205, 7.54, 22.094], [8.951, 5.056, 23.855], [1.812, 7.403, 18.45], [9.015, 0.627, 20.16], [5.72, 9.228, 15.564], [5.454, 2.614, 23.907], [3.7, 5.013, 21.902], [10.489, 4.878, 19.835], [0.837, 7.81, 16.463], [7.202, 5.014, 21.899], [3.703, 2.291, 22.094], [5.452, 5.055, 23.857], [3.703, 3.762, 23.485], [8.956, 2.615, 23.911], [1.951, 1.18, 22.379], [5.016, 3.04, 17.266], [5.454, 7.865, 23.908], [7.204, 3.762, 23.483], [1.954, 5.057, 23.864], [1.043, 3.175, 14.71], [3.349, 8.619, 18.021], [7.293, 1.194, 18.133], [7.298, 9.055, 14.794], [9.888, 8.569, 12.154], [0.876, 9.718, 13.552], [4.893, 2.355, 18.947], [3.772, 0.92, 18.221], [5.554, 7.644, 17.439], [6.91, 2.981, 14.308], [5.918, 1.246, 15.758], [7.524, 7.99, 13.269], [2.352, 7.759, 10.826], [7.59, 5.438, 14.493], [2.597, 0.914, 14.792], [2.124, 3.513, 17.12], [1.819, 7.358, 15.068], [5.828, 6.376, 12.267], [2.025, 6.384, 11.871], [1.294, 6.948, 13.384], [3.393, 5.337, 12.106], [3.574, 5.881, 18.012]]}, "structure_after_r2SCAN": {"cell_angstrom": [10.5, 10.5, 29.0], "elements": "Si O Si Si Si O O O O Si O O Si O O O O O Si O O Si O O Si Si O Si O Si O O O O Si O O Si O Si O O O Si Si O Si Si Si O Si O O O Si O O O O O O O O Si O O O O O Si O O O Hf Hf Hf Hf Hf Hf O Hf O Hf O O O O O Hf Hf O O O O Hf O O O Hf O O O O O Hf O O O O Hf Hf Hf Hf O O O O O O O O Hf O Hf O O O Hf O O O O Hf O O O O Hf O Hf O O Hf O O O O Ge Ac O Ge O Ac O Ac O O Ac O O Ge O Ge O O O", "tags": "1111011000111011111000110010011000100100011110010011110001100100001101111212212111112121222112222111121212112122121122111121122111221122222212221111111111111111111111", "positions_angstrom": [[10.08, 4.831, 11.411], [10.478, 1.161, 11.537], [6.692, 7.832, 11.95], [2.681, 7.921, 9.206], [8.864, 7.868, 6.247], [0.176, 3.605, 12.284], [0.939, 5.584, 10.871], [5.533, 2.681, 6.585], [7.373, 4.471, 5.945], [2.384, 2.802, 8.8], [3.463, 10.127, 12.503], [9.334, 4.102, 10.172], [5.152, 5.101, 11.641], [10.433, 10.126, 8.476], [5.68, 1.098, 12.916], [8.721, 1.28, 9.628], [9.686, 7.688, 9.893], [3.291, 1.637, 9.511], [8.246, 7.415, 9.325], [9.747, 3.645, 5.296], [7.304, 3.575, 8.389], [9.928, 2.061, 5.676], [9.179, 5.79, 12.308], [3.283, 9.421, 9.179], [4.35, 5.27, 8.705], [6.373, 3.944, 7.095], [5.162, 0.196, 10.508], [0.784, 9.171, 7.463], [3.167, 4.187, 8.585], [2.638, 2.267, 14.036], [2.363, 2.163, 12.41], [6.188, 0.344, 5.566], [8.029, 0.079, 7.411], [1.421, 7.861, 8.149], [1.002, 2.421, 11.538], [2.064, 2.247, 7.337], [4.922, 0.519, 7.918], [6.62, 2.469, 12.776], [10.311, 8.581, 6.326], [8.949, 4.845, 6.077], [3.718, 6.763, 8.784], [9.961, 5.557, 15.646], [3.224, 8.508, 14.64], [8.479, 4.56, 8.907], [4.131, 0.296, 9.272], [1.906, 10.106, 6.78], [2.13, 1.106, 6.204], [8.85, 1.044, 11.225], [5.07, 1.144, 6.418], [5.334, 5.141, 7.436], [4.983, 10.363, 12.058], [5.647, 8.947, 12.403], [5.772, 3.734, 12.207], [7.714, 5.89, 9.354], [7.746, 10.481, 5.806], [3.649, 1.097, 5.62], [9.071, 6.394, 5.572], [5.167, 5.003, 10.056], [7.913, 2.224, 11.863], [9.815, 1.931, 7.305], [0.899, 1.515, 5.205], [2.636, 5.561, 15.469], [9.45, 4.824, 7.634], [9.256, 0.728, 8.244], [8.181, 7.773, 7.732], [7.981, 8.925, 5.366], [3.989, 3.053, 14.516], [8.418, 10.116, 11.717], [8.751, 1.072, 5.088], [2.595, 9.844, 13.864], [7.149, 8.041, 10.426], [1.272, 2.896, 9.984], [2.452, 8.456, 19.937], [7.678, 8.683, 23.328], [4.324, 4.758, 19.661], [9.428, 6.099, 22.229], [5.925, 0.847, 22.227], [4.245, 4.334, 16.074], [5.926, 6.096, 22.23], [8.17, -0.002, 14.773], [7.714, 4.877, 19.579], [0.728, 5.478, 17.926], [0.809, 4.151, 16.083], [6.142, 3.536, 19.504], [2.424, 9.978, 23.698], [3.758, 2.841, 19.366], [0.681, 4.69, 21.75], [2.384, 5.666, 20.018], [0.677, 8.686, 23.329], [2.426, 6.097, 22.234], [0.673, 9.94, 21.745], [2.432, 0.505, 20.031], [8.352, 8.556, 18.277], [4.174, 9.935, 21.743], [0.677, 3.434, 23.331], [7.677, 1.96, 21.939], [2.424, 2.284, 23.754], [5.934, 5.964, 20.06], [9.644, 7.031, 17.244], [0.748, 0.441, 18.001], [9.443, 5.875, 20.171], [9.428, 7.535, 23.756], [5.745, 5.501, 15.615], [5.926, 9.976, 23.699], [7.606, 9.939, 19.421], [0.677, 7.216, 21.939], [8.413, 7.611, 15.715], [9.968, 2.855, 16.741], [9.424, 9.976, 23.703], [4.117, 9.632, 19.495], [9.428, 0.848, 22.228], [4.177, 8.683, 23.327], [0.782, 9.712, 19.646], [2.426, 7.537, 23.757], [5.835, 0.828, 20.023], [0.947, 2.721, 19.216], [7.678, 9.933, 21.743], [4.176, 7.21, 21.941], [8.071, 5.799, 17.846], [5.919, 8.824, 19.448], [9.093, 3.415, 19.417], [9.585, 1.796, 18.298], [0.676, 1.968, 21.936], [2.374, 1.739, 18.218], [10.883, 8.0, 18.673], [7.677, 7.21, 21.94], [9.423, 4.726, 23.7], [2.26, 7.134, 18.324], [9.482, 0.333, 20.03], [6.055, 8.982, 15.529], [5.926, 2.284, 23.753], [4.172, 4.683, 21.747], [10.951, 4.57, 19.685], [1.199, 7.609, 16.385], [7.674, 4.684, 21.745], [4.175, 1.961, 21.94], [5.924, 4.725, 23.703], [4.175, 3.432, 23.33], [9.428, 2.284, 23.756], [2.424, 0.849, 22.225], [5.388, 2.873, 17.136], [5.927, 7.535, 23.754], [7.676, 3.432, 23.328], [2.426, 4.727, 23.71], [1.33, 2.995, 14.603], [3.768, 8.376, 17.866], [7.708, 0.953, 18.038], [7.639, 8.892, 14.772], [10.111, 8.511, 12.046], [1.077, 9.574, 13.586], [5.338, 2.085, 18.79], [4.248, 0.669, 18.025], [6.011, 7.343, 17.349], [7.045, 2.87, 14.274], [6.089, 1.012, 15.618], [7.771, 7.889, 13.228], [2.366, 7.739, 10.822], [7.921, 5.293, 14.351], [2.893, 0.752, 14.695], [2.517, 3.28, 16.985], [2.112, 7.175, 14.945], [6.077, 6.324, 12.196], [2.2, 6.288, 11.813], [1.438, 6.78, 13.328], [3.62, 5.355, 12.156], [3.987, 5.622, 17.891]]}, "run_times": ["melt and quench of 2 cells with the learned potential PET-MAD, 64 runs (166 atoms): 2,563 to 6,130 s each on 4 vCPUs (AMD EPYC, Intel Xeon).", "r²SCAN relaxation, 128 runs (166 atoms): 280 to 3,673 s each on 16 vCPUs (AMD EPYC, Intel Xeon).", "HSE06 single point, 4 runs (166 atoms): 729 to 1,142 s each on 16 vCPUs (AMD EPYC)."]}